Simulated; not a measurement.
{"formula": "Ba2ZnN2", "space_group": "I4/mmm", "property": "point defect", "of": {"defect": "interstitial N"}, "method": {"name": "r²SCAN supercell at one k-point, searched from several starting structures in PBEsol, relaxed in VASP, given its energies by single points in our DFT code, corrected for its size, and set against HSE06's band edges", "program": "VASP 6.6.1 for the supercells' structures, with our DFT code for their energies, our DFT code for the band edges and the permittivity, and pydefect 0.10.1 for the correction", "known_error": "This sort of defect wasn't checked systematically, but donors' levels deeper than 0.1 eV were 0.4 eV from measured ones on average, and anion vacancies' 0.6 eV; formation energies were 0.5 eV off for Schottky and Frenkel pairs, nearly all in halides, and a like calculation of neutral oxygen vacancies was 0.8 eV off. All those tests but the oxygen vacancies' had VASP's energies for the supercells, and not our DFT code's. The cells weren't relaxed again in our DFT code, which would usually change the energies only slightly. A capture's relaxation and emission peak are more sensitive to that."}, "notes": ["Charges from +1 to −3 were calculated, in a supercell of 60 atoms whose images lie 11.8 Å apart. There, at one mean-value k-point, away from Γ, VASP relaxed 18 defect structures with PBEsol, and then, with r²SCAN, the best at each charge that the defect held. A relaxation stops, often at its first step in the second functional, once it is predicted to gain under 4 meV more in the first or 8 meV in the second, and that gain is counted. One that runs out of steps may have up to 50 meV left. The size correction (after Kumagai and Oba) uses a static permittivity of 23 to 32 by axis.", "N₂ is taken as no richer than at 1000 K and 1 bar, and all else is at 0 K.", "Each charge's spin was chosen at a k-point that splits degenerate levels, and in PBEsol unless another came close there, so a higher one may be the true one. Only its likeliest places were calculated, so a lower one may have been missed. Only the nearest neighbours are listed, so longer bonds may be left out."], "caution": "Some of these results are doubtful; see the notes after them.", "structure": {"cell": {"a": 4.175, "c": 12.904}, "sites": [["Ba", "4e", 0, 0, 0.3444], ["Zn", "2a", 0, 0, 0], ["N", "4e", 0, 0, 0.1409]], "relaxed_in": "r²SCAN", "starting_structure": "a measured one from the Crystallography Open Database"}, "values": {"host_band_gap_eV": 1.28, "stable_charges": [1, 0, -1], "transition_levels": [{"charges": "+1/0", "above_valence_band_eV": 0.5, "below_conduction_band_eV": 0.78}, {"charges": "0/-1", "above_valence_band_eV": 0.8, "below_conduction_band_eV": 0.47}], "formation_energy_with_fermi_level_at_valence_band_top_eV": {"+1": 1.5, "0": 2.0, "-1": 2.81}, "formation_energy_with_fermi_level_in_mid_gap_eV": 2.0, "growth_for_these_energies": {"favours_the_defect": "most", "chemical_potentials_from_elements_at_0_K_eV": {"N": -1.03}, "in_equilibrium_with": ["N₂ gas at 1000 K and 1 bar"]}, "unpaired_electrons": {"+1": 0, "0": 1, "-1": 0}}, "ground_state": {"method": "r²SCAN", "program": "our DFT code", "energy_above_hull_meV_per_atom": 0, "magnetic_order": "none"}, "notes_on_the_results": {"notes": ["Aligned by the mean electrostatic potential, HSE06's valence-band top lies 0.47 eV below r²SCAN's, and its conduction-band bottom 0.14 eV above r²SCAN's, whose gap is 0.66 eV with the supercell's settings. Unless it is said below, a deep level stays put while those edges move, so its depth changes by that edge's shift.", "The formation energies and levels are from single points in our DFT code with r²SCAN, at the same k-point, on the structures that VASP relaxed: the perfect cell's and the defect's at charges of +1, 0, −1, −2 and −3. The elements' energies are our DFT code's too, as the chemical potentials are. The structures, the spins, the orbitals that decide which states count and the relaxation that follows a capture are VASP's. So are r²SCAN's own gap and band edges above.", "At a charge of −1, it has 1 N at 1.30 Å. At a charge of 0, with one unpaired electron and 68% of the atoms' spin on two N, it has 1 N at 1.27 Å. At a charge of +1, it has 1 N at 1.25 Å.", "From its element at 0 K, whatever else that would form, it costs 1.03 eV less.", "No figures are given for its capture of an electron at a charge of +1, since its two charges' structures may be different orientations of the defect.", "With the Fermi level at the valence-band top, the formation energy is 5.18 eV at a charge of −2 and 6.48 eV at −3. By these runs those charges are never stable, and in a larger cell the defect may not keep them.", "The remaining notes are on the crystal's structure and ground state.", "At its size, the gap in r²SCAN is typically 20 to 40% too narrow, by our tests, and can be under half the real one."]}, "run_times": {"this_property": ["Our DFT code, r²SCAN single point (5 atoms, 100 k-points): 3 s on 4 vCPUs (Intel Xeon 6975P-C).", "Our DFT code, HSE06 single point with band energies (5 atoms, 147 k-points, bands at 1 k-point): 31 s on 16 vCPUs (AMD EPYC).", "Our DFT code, r²SCAN single point with band energies (5 atoms, 147 k-points, bands at 4 k-points): 6 s on 4 vCPUs (AMD EPYC).", "Our DFT code, r²SCAN DFPT Γ-point phonons, permittivity and Born charges with their ground state (5 atoms, 400 k-points, further k-points of its own for the field's response): 21 s on 16 vCPUs (AMD EPYC).", "pydefect, finite-size charge corrections, 22 runs: 2 to 3 s each on 4 vCPUs (AMD EPYC), summing to 61 s.", "Our DFT code, r²SCAN single point, 6 runs (1 k-point): from 24 s (61 atoms, charged cell) to 61 s (60 atoms) on 4 vCPUs (Intel Xeon), summing to 4.0 min.", "Its runs, timed or not, include those on the perfect crystal, and any on an element, but not those behind its hull of competing phases."]}}